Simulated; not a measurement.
{"formula": "Cu2Zn3Ga", "space_group": "C2/m", "property": "electric field gradients and quadrupole couplings", "method": {"name": "r²SCAN", "program": "dft", "known_error": "In our tests on 74 crystals, 83 quadrupole couplings of various elements lay typically 10% from the measured ones, and within 25% four times in five, though small ones can be far off."}, "notes": ["The gradients are for atoms at rest. Vzz is the tensor's principal value of largest size. A coupling is the size of eQVzz/h, for the isotope's tabulated quadrupole moment Q (Stone, IAEA, INDC(NDS)-0833, 2021). A site's number counts its element's sites in the structure's order."], "caution": "Some of these results are doubtful; see the notes after them.", "structure": {"cell": {"a": 12.241, "b": 4.146, "c": 6.478, "beta": 96.1}, "sites": [["Cu", "4i", 0.045, 0, 0.1836], ["Cu", "4i", 0.2605, 0, 0.3202], ["Zn", "4i", 0.1045, 0, 0.5668], ["Zn", "4i", 0.1929, 0, 0.937], ["Zn", "4i", 0.4316, 0, 0.143], ["Ga", "4i", 0.3589, 0, 0.6848]], "relaxed_in": "r²SCAN", "starting_structure": "a calculated one from the Alexandria database"}, "values": {"sites": {"Cu1": {"Vzz_1e21_V_per_m2": -1.3, "asymmetry": 0.27, "Vzz_axis": "along its bonds to Cu and Zn", "isotope": "63Cu", "quadrupole_coupling_size_MHz": 6.9, "highest_NQR_line_MHz": 3.49}, "Cu2": {"Vzz_1e21_V_per_m2": -1.31, "asymmetry": 0.23, "Vzz_axis": "towards a neighbouring Cu", "isotope": "63Cu", "quadrupole_coupling_size_MHz": 6.96, "highest_NQR_line_MHz": 3.51}, "Zn1": {"Vzz_1e21_V_per_m2": 2.54, "asymmetry": 0.68, "isotope": "67Zn", "quadrupole_coupling_size_MHz": 7.49, "highest_NQR_line_MHz": 2.09}, "Zn2": {"Vzz_1e21_V_per_m2": -1.37, "asymmetry": 0.47, "isotope": "67Zn", "quadrupole_coupling_size_MHz": 4.05, "highest_NQR_line_MHz": 1.17}, "Zn3": {"Vzz_1e21_V_per_m2": 4.87, "asymmetry": 0.11, "isotope": "67Zn", "quadrupole_coupling_size_MHz": 14.4, "highest_NQR_line_MHz": 4.3}, "Ga": {"Vzz_1e21_V_per_m2": 6.78, "asymmetry": 0.58, "isotope": "69Ga", "quadrupole_coupling_size_MHz": 28.0, "highest_NQR_line_MHz": 14.8}}}, "ground_state": {"method": "r²SCAN", "program": "dft", "energy_above_hull_meV_per_atom": 45, "magnetic_order": "none"}, "notes_on_the_results": {"notes": ["At Cu1, a coarser mesh of k-points changes the gradient by 6%.", "At Cu2, a coarser mesh of k-points changes the gradient by 9%.", "By Löwdin's projections, Cu1's d orbitals hold 9.78 electrons, and dxy + dx²−y² − (dxz + dyz)/2 − dz² is −0.01, with z along the axis of Vzz; Cu2's d orbitals hold 9.77 electrons, and dxy + dx²−y² − (dxz + dyz)/2 − dz² is 0.00, with z along the axis of Vzz. These counts move charge from anions to cations, so they compare only between sites with like neighbours, and to about 0.03 electron. A positive imbalance makes Vzz more positive, but uneven p orbitals, which aren't counted, often outweigh it.", "At Zn1, Zn2, Zn3 and Ga, a coarser mesh of k-points may change the gradient by up to a quarter, or by 0.04 × 10²¹ V/m² where it is small."]}, "run_times": {"this_property": ["r²SCAN single point with electric field gradients, 2 runs (12 atoms): 19 s (560 k-points) and 34 s (1,296 k-points) on 16 vCPUs (AMD EPYC).", "r²SCAN single point (12 atoms, 560 k-points): 31 s on 16 vCPUs (AMD EPYC).", "Together these used 22 vCPU-minutes."]}}